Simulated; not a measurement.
{"formula": "LaZnCl5", "space_group": "C2/c", "property": "electric field gradients and quadrupole couplings", "method": {"name": "r²SCAN+rVV10", "program": "dft", "known_error": "In our tests on 74 crystals, 83 quadrupole couplings of various elements lay typically 10% from the measured ones, and within 25% four times in five, though small ones can be far off."}, "notes": ["The gradients are for atoms at rest. Vzz is the tensor's principal value of largest size. A coupling is the size of eQVzz/h, for the isotope's tabulated quadrupole moment Q (Stone, IAEA, INDC(NDS)-0833, 2021). A site's number counts its element's sites in the structure's order.", "The remaining notes are on the crystal's structure and ground state.", "The gap of a halide in r²SCAN+rVV10 is typically 25 to 35% too narrow, by our tests."], "structure": {"cell": {"a": 10.537, "b": 9.086, "c": 10.347, "beta": 118.62}, "sites": [["La", "4c", 0.25, 0.25, 0], ["Zn", "4e", 0, 0.1687, 0.25], ["Cl", "4e", 0, 0.6666, 0.25], ["Cl", "8f", 0.1234, 0.3201, 0.175], ["Cl", "8f", 0.155, 0.0429, 0.4536]], "relaxed_in": "r²SCAN+rVV10", "starting_structure": "a calculated one from the Alexandria database"}, "values": {"sites": {"La": {"Vzz_1e21_V_per_m2": 4.18, "asymmetry": 0.56, "isotope": "139La", "quadrupole_coupling_size_MHz": 20.8, "highest_NQR_line_MHz": 4.31}, "Zn": {"Vzz_1e21_V_per_m2": -1.11, "asymmetry": 0.35, "isotope": "67Zn", "quadrupole_coupling_size_MHz": 3.27, "highest_NQR_line_MHz": 0.958}, "Cl1": {"Vzz_1e21_V_per_m2": 4.96, "asymmetry": 0.18, "Vzz_axis": "at 16° to its shortest bond (to La)", "isotope": "35Cl", "quadrupole_coupling_size_MHz": 9.8, "highest_NQR_line_MHz": 4.93}, "Cl2": {"Vzz_1e21_V_per_m2": 10.7, "asymmetry": 0.29, "Vzz_axis": "towards a neighbouring Zn", "isotope": "35Cl", "quadrupole_coupling_size_MHz": 21.2, "highest_NQR_line_MHz": 10.7}, "Cl3": {"Vzz_1e21_V_per_m2": 11.2, "asymmetry": 0.21, "Vzz_axis": "towards a neighbouring Zn", "isotope": "35Cl", "quadrupole_coupling_size_MHz": 22.2, "highest_NQR_line_MHz": 11.2}}}, "ground_state": {"method": "r²SCAN+rVV10", "program": "dft", "energy_above_hull_meV_per_atom": 126, "magnetic_order": "none"}, "notes_on_the_results": {"notes": ["By Löwdin's projections, Cl1's p orbital along the axis of Vzz holds 1.73 electrons, and the two across it 1.86 each on average; Cl2's p orbital along the axis of Vzz holds 1.77 electrons, and the two across it 1.90 each on average; Cl3's p orbital along the axis of Vzz holds 1.76 electrons, and the two across it 1.90 each on average. These counts move charge from anions to cations, so they compare only between sites with like neighbours, and to about 0.03 electron. In our tests an imbalance of under 0.2 electron followed the gradient poorly."]}, "run_times": {"this_property": ["r²SCAN+rVV10 single point with electric field gradients (14 atoms, 96 k-points): 13 s on 16 vCPUs (Intel Xeon).", "r²SCAN+rVV10 single point (14 atoms, 96 k-points): 15 s on 16 vCPUs (Intel Xeon).", "Together these used 7.5 vCPU-minutes."]}}